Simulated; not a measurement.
{"formula": "Mg2Ag12Ga7", "space_group": "P-3", "property": "plasma frequency and Fermi velocity", "method": {"name": "r²SCAN", "program": "The DFT code and BoltzTraP2 26.3.1", "known_error": "In our tests on 28 metals, its plasma frequencies missed the measured ones by 13% in the median and were mostly too high, most of all in the magnets Fe and FeSn, at 1.7 and 2.6 times the measured."}, "notes": ["BoltzTraP2 interpolated the bands from 6512 irreducible k-points. The sums over the Fermi surface are at 300 K, without spin–orbit coupling. The plasma frequency is Drude's, unscreened. All electrons are taken to have one mean free path λ, which isn't calculated. Correlations that make electrons heavier are left out."], "structure": {"cell": {"a": 11.856, "c": 2.958}, "sites": [["Mg", "2d", "1/3", "2/3", 0.2506], ["Ag", "6g", 0.0738, 0.2449, 0.2532], ["Ag", "6g", 0.089, 0.4679, 0.7488], ["Ga", "1a", 0, 0, 0], ["Ga", "6g", 0.1349, 0.711, 0.7524]], "relaxed_in": "r²SCAN", "starting_structure": "a calculated one from the Alexandria database"}, "values": {"plasma_frequency_eV": 5.73, "rms_fermi_velocity_1e5_m_per_s": 8.47, "resistivity_times_mean_free_path_1e-16_ohm_m2": 13.7, "lowest_plasma_frequency_eV": 5.61, "highest_plasma_frequency_eV": 5.96, "resistivity_times_mean_free_path_along_best_axis_1e-16_ohm_m2": 11.5, "resistivity_times_mean_free_path_along_worst_axis_1e-16_ohm_m2": 15.1}, "ground_state": {"method": "r²SCAN", "program": "dft", "energy_above_hull_meV_per_atom": 13, "magnetic_order": "none"}, "notes_on_the_results": {"notes": ["The plasma frequency is 5.61 eV in the ab plane and 5.96 along c, with a root mean square of 5.73. On their own k-mesh, these sums have 0.30 states per eV and atom at the Fermi level.", "The resistivity times λ is 15.1 × 10⁻¹⁶ Ω m² in the ab plane and 11.5 along c, with a harmonic mean of 13.7."]}, "run_times": {"this_property": ["r²SCAN single point with band energies, 27 runs (21 atoms, 162 k-points): from 27 s (bands at 50 k-points) to 2.3 min (bands at 320 k-points) on 16 vCPUs, summing to 38 min.", "BoltzTraP2, band interpolation and Boltzmann transport, 5 runs (21 atoms): from 8 s (9 bands, 342 irreducible k-points) to 39 s (10 bands, 2,532 irreducible k-points) on 4 vCPUs (AMD EPYC), summing to 77 s.", "BoltzTraP2, band interpolation and Boltzmann transport (21 atoms, 10 bands, 6,512 irreducible k-points): 1.8 min on 32 vCPUs (AMD EPYC).", "Together these used 11 vCPU-hours."]}}